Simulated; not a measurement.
{"formula": "HfSi", "space_group": "Pnma", "property": "thermal expansion", "method": {"name": "the quasi-harmonic approximation to first order (Grüneisen's relation), by finite displacements in r²SCAN", "program": "The DFT code for the forces and stresses, with our own scripts for the phonons and their sums", "known_error": "In our test of r²SCAN on 24 metals, mostly elements, the mean coefficient near 300 K was typically 10% from the measured one, and nine in ten were within 27%, while along an axis r²SCAN and PBEsol differed by up to 7 × 10⁻⁶/K in seven metals, and by 17 in a layered one."}, "notes": ["The phonons are frozen waves at 6 special wavevectors, in supercells of up to 32 atoms, with the crystal pulled and pushed by up to 0.8%.", "The modes and the stiffness are kept as at 0 K, so above 300 K a real crystal's coefficient usually rises further than these do.", "The full quasi-harmonic approximation, which lets the crystal soften as it swells and here, as a simplification, takes each frequency as a straight line in the strain, is no surer than the first order.", "In our test, a finer set of wavevectors typically moved the Grüneisen parameter of a group of modes by under 0.1, but by up to 0.4, and its mean frequency by up to 6%.", "The listed modes are at the volume of 0 K, and their Grüneisen parameters are for pressure from all sides. A single mode's is less sure than a group's, above all at a low frequency.", "In a metal the axes are much less sure than their mean.", "Left out are defects, melting and other changes of phase, and any anharmonicity beyond the modes' shift with strain.", "A mean coefficient is over the directions, and at one temperature unless a range is named. The bulk moduli are Reuss's bound. Those at 0 and 300 K are the static lattice's at those temperatures' volumes, so they have only the softening that comes from swelling. The modes are grouped by frequency, and their Grüneisen parameters are weighted by heat capacity. Those, the thermal pressures and any compliances are at the volume of 0 K with zero-point motion, and the mean coefficient is the thermal pressure over three times the modulus there.", "Wavevectors q are in the reciprocal axes of the conventional cell.", "The values leave out spin–orbit coupling."], "values": {"mean_linear_expansion_at_300_K_1e-6_per_K": 7.4, "expansion_by_axis_at_300_K_1e-6_per_K": {"a": 8.3, "b": 7.7, "c": 6.3}, "thermal_pressure_by_axis_at_300_K_MPa_per_K": {"a": 3.5, "b": 3.5, "c": 3.4}, "compliances_at_0_K_per_TPa": {"S11": 5.27, "S22": 5.13, "S33": 3.43, "S12": -2.17, "S13": -0.83, "S23": -0.72}, "mean_linear_expansion_by_temperature_1e-6_per_K": {"100 K": 4.1, "200 K": 6.5, "300 K": 7.4, "400 K": 7.8, "500 K": 8.1, "700 K": 8.3, "1000 K": 8.4, "1300 K": 8.5}, "mean_linear_expansion_from_300_to_1000_K_1e-6_per_K": 8.1, "fully_quasi_harmonic_expansion_at_300_K_1e-6_per_K": 7.7, "mean_gruneisen_parameter_at_300_K": 1.61, "mean_frequency_by_half_of_the_modes_cm-1": {"lower": 122, "upper": 348}, "gruneisen_parameter_by_half_of_the_modes": {"lower": 1.7, "upper": 1.5}, "part_of_mean_expansion_by_half_of_the_modes_1e-6_per_K": {"lower": 4.2, "upper": 3.2}, "thermal_pressure_at_300_K_MPa_per_K": 3.5, "zero_point_swelling_percent_of_volume": 0.42, "volume_at_300_K_Å3_per_atom": 17.07, "density_at_300_K_g_per_cm3": 10.05, "static_bulk_modulus_GPa": 158, "bulk_modulus_at_0_K_GPa": 156, "bulk_modulus_at_300_K_GPa": 154, "heat_capacity_at_constant_pressure_at_300_K_J_per_K_mol_atoms": 22.4, "specific_heat_at_300_K_J_per_g_K": 0.217, "electrons_part_of_heat_capacity_J_per_K_mol_atoms": 0.2, "calculated_wavevectors": [{"at": "q = (1/2, 0, 0)", "percent_of_zone": 12.5, "modes_as_cm-1_and_gruneisen_parameter": [[74, 1.2], [74, 1.2], [87, 1.9], [87, 1.9], [103, 1.8], [103, 1.8], [126, 2.0], [126, 2.0], [127, 1.9], [127, 1.9], [140, 1.6], [140, 1.6], [299, 1.61], [299, 1.61], [308, 1.56], [308, 1.56], [337, 1.3], [337, 1.3], [350, 1.4], [350, 1.4], [377, 1.76], [377, 1.76], [409, 1.91], [409, 1.91]]}, {"at": "q = (1/2, 0, 1/2)", "percent_of_zone": 12.5, "modes_as_cm-1_and_gruneisen_parameter": [[96, 1.5], [96, 1.5], [109, 2.2], [109, 2.2], [115, 1.6], [115, 1.6], [115, 1.6], [115, 1.6], [144, 1.7], [144, 1.7], [146, 1.9], [146, 1.9], [294, 1.55], [294, 1.55], [308, 1.57], [308, 1.57], [335, 1.32], [335, 1.32], [344, 1.42], [344, 1.42], [380, 1.65], [380, 1.65], [405, 1.95], [405, 1.95]]}, {"at": "q = (1/2, 1/4, 0)", "percent_of_zone": 25.0, "modes_as_cm-1_and_gruneisen_parameter": [[78, 1.2], [78, 1.2], [93, 1.3], [93, 1.3], [122, 1.9], [122, 1.9], [129, 1.7], [129, 1.7], [138, 1.9], [138, 1.9], [147, 1.8], [147, 1.8], [297, 1.51], [297, 1.51], [311, 1.44], [311, 1.44], [339, 1.36], [339, 1.36], [348, 1.39], [348, 1.39], [383, 1.8], [383, 1.8], [415, 1.84], [415, 1.84]]}, {"at": "q = (1/2, 1/4, 1/2)", "percent_of_zone": 25.0, "modes_as_cm-1_and_gruneisen_parameter": [[103, 1.3], [103, 1.3], [110, 1.6], [110, 1.6], [124, 1.9], [124, 1.9], [128, 1.6], [128, 1.6], [142, 1.7], [142, 1.7], [145, 1.9], [145, 1.9], [292, 1.5], [292, 1.5], [310, 1.46], [310, 1.46], [337, 1.32], [337, 1.32], [345, 1.43], [345, 1.43], [384, 1.76], [384, 1.76], [411, 1.87], [411, 1.87]]}, {"at": "q = (1/2, 1/2, 0)", "percent_of_zone": 12.5, "modes_as_cm-1_and_gruneisen_parameter": [[113, 1.4], [113, 1.4], [113, 1.4], [113, 1.4], [123, 1.6], [123, 1.6], [123, 1.6], [123, 1.6], [145, 1.8], [145, 1.8], [145, 1.8], [145, 1.8], [305, 1.38], [305, 1.38], [305, 1.38], [305, 1.38], [343, 1.38], [343, 1.38], [343, 1.38], [343, 1.38], [410, 1.78], [410, 1.78], [410, 1.78], [410, 1.78]]}, {"at": "q = (1/2, 1/2, 1/2)", "percent_of_zone": 12.5, "modes_as_cm-1_and_gruneisen_parameter": [[123, 1.4], [123, 1.4], [123, 1.4], [123, 1.4], [129, 1.7], [129, 1.7], [129, 1.7], [129, 1.7], [144, 1.8], [144, 1.8], [144, 1.8], [144, 1.8], [301, 1.36], [301, 1.36], [301, 1.36], [301, 1.36], [342, 1.39], [342, 1.39], [342, 1.39], [342, 1.39], [409, 1.79], [409, 1.79], [409, 1.79], [409, 1.79]]}]}, "measured": ["Measured: density 10.28 g/cm³ (X-ray).", "Measured: density 10.27 g/cm³ (FeB type).", "Measured: volume 16.97 Å³/atom (diffraction)."], "structure": {"cell": {"a": 6.868, "b": 3.772, "c": 5.226}, "sites": [["Hf", "4c", 0.1755, 0.25, 0.1257], ["Si", "4c", 0.043, 0.25, 0.6392]], "relaxed_in": "r²SCAN", "starting_structure": "a measured one from the Crystallography Open Database"}, "ground_state": {"method": "r²SCAN", "program": "dft", "energy_above_hull_meV_per_atom": 0, "magnetic_order": "none"}, "notes_on_the_results": {"notes": ["The wavevectors were chosen by the learned potentials PET-OMAD and PET-MAD, which give 9.2 and 7.7 × 10⁻⁶/K for the mean coefficient at 300 K, on structures that the potentials relaxed and DFT didn't. To judge by them, this set may miss the mean coefficient by 0.1 × 10⁻⁶/K, and an axis by 0.7.", "No mode at these wavevectors has a negative Grüneisen parameter.", "In DFT the crystal has no imaginary mode at the wavevectors that were calculated for these numbers, near the volume that zero-point motion gives it. The electrons are smeared by 0.25 eV, which can hide an instability that comes from states near the Fermi level. The crystal is stable throughout the zone in the learned potentials PET-OMAD, PET-MAD and PET-OMat, on structures that the potentials relaxed and DFT didn't.", "A separate calculation of its harmonic spectrum, by frozen waves, found no imaginary mode at its own wavevectors."]}, "run_times": {"this_property": ["The learned potential PET-OMAD, relaxation, and quasi-harmonic phonons in supercells (8-atom unit cell): 1.7 min on 4 vCPUs (AMD EPYC).", "The learned potential PET-MAD, relaxation, and quasi-harmonic phonons in supercells (8-atom unit cell): 2.3 min on 4 vCPUs (AMD EPYC).", "The learned potential PET-OMat, relaxation, and quasi-harmonic phonons in supercells (8-atom unit cell): 1.8 min on 4 vCPUs (AMD EPYC).", "r²SCAN single point, 24 runs (8 atoms, 630 k-points): 14 to 45 s each on 4 vCPUs, summing to 12 min.", "r²SCAN single point, 120 runs: from 9 s (16 atoms, 100 k-points) to 1.8 min (32 atoms, 4×4×4 k-mesh) on 16 vCPUs, summing to 68 min.", "Together these used 19 vCPU-hours."]}}